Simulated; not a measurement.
{"step": "CH2NH2* → CH2NH* + H*", "face": "NiSi(010)", "about": "Part of a network of reactions for the thermal atomic layer deposition of NiSi on itself. The slab was cut from the crystal at rev-vdW-DF2's lattice (a = 5.156, b = 3.364, c = 5.600 Å), and is 6.7 Å thick, with its lowest 40% of atoms held and Ni and Si outermost. In rev-vdW-DF2 its surface energy is 16% above that of the lowest face that was tried, (111), at chemical potentials midway between those of the film's equilibria with its two neighbouring solids. In rev-vdW-DF2's tests of this slab with Cl, CO and an adatom, a finer k-mesh than the energies' moved an energy of adsorption by up to 0.01 eV (0.9%), a wider cell (where the site was the same) by 0.05 eV (3.9%), and more held layers by 0.03 eV (2.3%), where the percentages are of those energies' mean size. Large adsorbates in the wide cell also shift the top atoms sideways, by up to 0.5 Å, which those tests don't cover. ", "method": "Plane-wave PAW DFT in our DFT code. rev-vdW-DF2 made the structures and vibrations, from starts that learned potentials proposed, and r²SCAN+rVV10, optB88-vdW and RPBE are single points on those structures. optB88-vdW is close kin to rev-vdW-DF2, so their agreement shows little, and RPBE has no dispersion, so it binds large fragments too weakly. A star marks what is adsorbed. Each fragment is alone in its cell on a clean face, where a film that grows is crowded and rough. Energies are electronic, with no zero-point energy unless they say so. The slab is Ni40Si40, with its lowest 32 atoms held, in a cell of 1.16 nm² by 22.5 Å, with a dipole correction. Its k-mesh is 2×2 shifted for structures and 3×3 shifted for energies, which are extrapolated from a Gaussian smearing of 0.2 eV. Each energy had a search for lower electronic states. rev-vdW-DF2's also tested for a magnet, and the other methods have spin only where it found one. Wavenumbers are with the slab held still, so by the reduced mass the stretch of a bond to one of its atoms is too low, by up to about half where that atom is much the lighter. Reactants and products are each at their lowest found, and apart, from runs that aren't among those timed here. Atoms count as bonded within 1.22 times the sum of their covalent radii plus 0.1 Å, and hollows of different stacking aren't told apart.", "search": "The learned potential PET-MAD began 18 scans and 40 guesses with the bonds half made, and refined the lowest, which it also tried at 24 other places. Another learned potential climbed from 32 copies of the lowest tops. DFT tried 3 of the lowest paths, and a lower one may exist. Moves between sites and conformers are taken to be faster than the step. One calculator jumped between all these structures, which is the likely cause of any warning on its trajectory's energy.", "known_errors": ["Against 15 barriers of small molecules on Ru, Rh, Ir and NiAl, derived from measurements (three are those of functionals that match molecular beams, one of them RPBE), the mean absolute error was 0.41 eV (46% of the mean size) in rev-vdW-DF2, 0.50 (55%) in r²SCAN+rVV10, 0.35 (39%) in optB88-vdW and 0.16 (18%) in RPBE. On average rev-vdW-DF2 put the 7 from the gas 0.56 eV (77%) too low, the 5 splittings on the surface 0.29 eV (31%) too low and the 3 recombinations 0.28 eV (22%) too high. In rev-vdW-DF2, 29 differences between them of over 0.2 eV (0.87 on average) were 58% off, and 86% had the right sign. So rev-vdW-DF2 missed our pass mark (0.2 eV and 25%, with differences under 50% off and 85% right in sign). RPBE met it. Trends between faces are barely tested. No measured case had a halogen, a precursor or a large ligand, or was on Mo or a silicide.", "A random 162 steps were searched again on PET-MAD alone, about three times as hard and from another seed. In rev-vdW-DF2 its top was over 0.1 eV lower (about 14% of a typical barrier) in 24, and that much higher in 11. Only 10 of the lower ones were converged saddles that lead to the products, and those were at most 0.5 eV lower.", "As a test of the program alone, VASP made r²SCAN+rVV10 single points on the same structures for 1099 steps of smaller fragments without spin. Its barriers differed from our DFT code's by a mean 0.004 eV (0.6% of their mean size), and by at most 0.03."], "outcome": "The top is a saddle that was converged on DFT's forces, with a negative curvature along its mode. DFT relaxations from its two sides gave the structures before and after it. Those could stop at 0.05 eV/Å, so either may be a shelf and no true minimum.", "top_above_the_reactants_eV": {"rev-vdW-DF2": 0.9, "r²SCAN+rVV10": 0.96, "optB88-vdW": 0.92, "RPBE": 0.99, "range": "0.09 eV, 10% of their mean size (0.06 eV without RPBE)"}, "reaction_energy_eV": {"rev-vdW-DF2": -0.18, "r²SCAN+rVV10": -0.31, "optB88-vdW": -0.22, "RPBE": -0.14, "range": "0.17 eV, 80% of their mean size (0.13 eV without RPBE)", "signs": "agree"}, "rates": {"about": "By transition-state theory, at kT/h over the highest in free energy of the top and the two sides, with no tunnelling, diffusion or count of equivalent paths. Where two fragments meet, a constant is per site, and is to be multiplied by both coverages. The adsorbate's atoms vibrate harmonically on a rigid slab, with imaginary modes and those under 50 cm⁻¹ raised to that, which understates the entropy of what is loosely bound.", "°C": [200, 300, 400], "forward": {"rev-vdW-DF2_zero_point_change_to_the_top_eV": -0.22, "rev-vdW-DF2_prefactor_over_the_top_at_300_°C_per_s": "5.7e+12", "log10_rate_constant_per_s": {"rev-vdW-DF2": [5.5, 6.8, 7.8], "r²SCAN+rVV10": [4.9, 6.3, 7.3], "optB88-vdW": [5.3, 6.6, 7.6], "RPBE": [4.5, 6.0, 7.1], "range": [1.0, 0.8, 0.7], "range_without_RPBE": [0.6, 0.5, 0.5]}}, "backward": {"rev-vdW-DF2_zero_point_change_to_the_top_eV": -0.09, "rev-vdW-DF2_prefactor_over_the_top_at_300_°C_per_s": "6.0e+12", "log10_rate_constant_per_s": {"rev-vdW-DF2": [2.2, 4.1, 5.4], "r²SCAN+rVV10": [0.2, 2.4, 4.0], "optB88-vdW": [1.6, 3.5, 5.0], "RPBE": [1.6, 3.6, 5.0], "range": [2.0, 1.7, 1.4], "range_without_RPBE": [2.0, 1.7, 1.4]}}}, "in_rev-vdW-DF2": {"apart": {"CH2NH2*": "C to 1 Si; N to 1 Si", "CH2NH*": "C to 1 Si; N to 1 Ni and 1 Si", "H*": "H to 1 Si"}, "along_the_path": {"before": {"eV_against_the_top_on_the_structures_mesh": -0.79, "parting_N4–H6_Å": 1.04, "bonded": "C to 1 Si; N to 1 Si"}, "top": {"eV_against_the_top_on_the_structures_mesh": 0.0, "parting_N4–H6_Å": 1.55, "bonded": "C to 1 Si; N to 1 Si; H to 1 Ni"}, "after": {"eV_against_the_top_on_the_structures_mesh": -0.25, "parting_N4–H6_Å": 2.51, "bonded": "C to 1 Si; N to 1 Si; H to 1 Ni"}}, "at_the_top": {"bonds_to_the_slab_Å": {"C1–Si(s)": [1.95], "N4–Si(s)": [1.82], "H6–Ni(s)": [1.64]}, "own_bonds_Å": {"C1–H2": 1.1, "C1–H3": 1.1, "C1–N4": 1.48, "N4–H5": 1.03}, "bader_charge_e": -1.13, "bader_charges_e": {"C1": -0.3, "H2": 0.03, "H3": 0.01, "N4": -1.31, "H5": 0.37, "H6": 0.07}, "work_function_eV": {"clean": 5.01, "with_it": 4.52}, "d_band_centre_of_the_bonded_atoms_when_clean_eV": -1.77, "largest_move_of_a_slab_atom_Å": 0.12, "wavenumbers_cm-1": "747i 183 269 440 499 551 646 720 840 905 964 1090 1131 1262 1404 2891 2984 3345", "structure_Å": "C1 0.00 0.00 1.67; H2 -0.56 -0.22 2.59; H3 0.99 -0.49 1.72; N4 0.12 1.46 1.50; H5 0.30 1.97 2.37; H6 -1.29 1.63 0.87; Si(s) -1.03 -0.49 0.09; Si(s) 1.07 2.02 0.04; Ni(s) -2.52 1.19 -0.13"}}, "run_times": ["a search for a fragment's poses with the learned potential PET-MAD (86 atoms): 256 s on 16 vCPUs (Intel Xeon).", "a search for a step's saddles with the learned potential PET-MAD (86 atoms): 1,006 s on 16 vCPUs (AMD EPYC).", "rev-vdW-DF2 search for a saddle and its ends in our DFT code, with the learned potential PET-MAD choosing the steps, 2 runs (86 atoms): 369 to 794 s each on 16 vCPUs (AMD EPYC, Intel Xeon).", "rev-vdW-DF2 relaxation of a slab in our DFT code (80 atoms): 40 s on 16 vCPUs (Intel Xeon).", "rev-vdW-DF2 single point on a slab in our DFT code, with a search for lower electronic states, 3 runs (80 to 86 atoms): 25 to 288 s each on 16 vCPUs (AMD EPYC, Intel Xeon).", "r²SCAN+rVV10 single point on a slab in our DFT code, with a search for lower electronic states, 2 runs (80 to 86 atoms): 141 to 243 s each on 16 vCPUs (AMD EPYC, Intel Xeon).", "optB88-vdW single point on a slab in our DFT code, with a search for lower electronic states, 2 runs (80 to 86 atoms): 43 to 48 s each on 16 vCPUs (AMD EPYC, Intel Xeon).", "RPBE single point on a slab in our DFT code, with a search for lower electronic states, 2 runs (80 to 86 atoms): 28 to 62 s each on 16 vCPUs (AMD EPYC).", "searches for saddles and their ends with a learned potential, and not DFT (86 atoms): 19 s on one shared H100.", "rev-vdW-DF2 force constants of an adsorbate by finite differences in our DFT code (86 atoms): 698 s on 16 vCPUs (AMD EPYC)."]}